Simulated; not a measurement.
{"title": "Diffusion of Fe through β-W, as an interstitial", "series": ["Fe in elemental metals, between the sites", "Guests in β-W, between the sites"], "method": "Plane-wave PAW DFT in our DFT code, in a neutral periodic cell of the ideal crystal, of fixed size, at 0 K, with no zero-point energy or spin–orbit coupling. The learned potential PET-OMat-S 1.0 proposed starting structures, and gives none of the values. r²SCAN relaxed them with quicker settings: a 2×2×2 k-mesh, a smearing of 0.2 eV, coarser grids, larger cores for a host's late metals, and plane waves that fade out around 390 eV. r²SCAN's energies are single points at those structures, on a 5×5×5 mesh (interpolated from a coarser one) with that cutoff at 510 eV and a search for lower electronic and magnetic states, and are extrapolated from a smearing of 0.1 eV to none. PBEsol, RPBE and optB86b-vdW gave single points on the coarse mesh, with spin only where r²SCAN has moments and with those structures stretched to each one's own lattice, and take r²SCAN's correction for the mesh.", "search": "The potential found 6 forms and tried 39 paths between them. r²SCAN then made 10 relaxations, screened the saddles that could matter by single points, and made 1 climbing-image elastic band, from bent starts. No saddle's vibrations were calculated. The search lets the guest push out a host atom that stays near, but adds no other defect to the ideal crystal. This is diffusion through the perfect lattice, while in a real film grain boundaries are often much faster.", "definitions": "The migration barrier is the highest saddle of the lowest path found on which the guest can travel without end, over the defect's lowest form. The highest saddle over the guest's own element is the solution energy plus the barrier. The guest comes from body-centred cubic Fe, whose atoms' moments, in μB, are 2.6 in r²SCAN, 2.1 in PBEsol, 2.2 in RPBE and 2.1 in optB86b-vdW. A relaxation volume is by how much the defect would swell a free crystal, and directions are on the conventional cell's three axes.", "known_errors": "Against measurements, the main method's activation energies, by the lower of both routes, were 24% off on average (0.28 eV, and at worst 56% too low, for Ni in Zr) for 5 fast diffusers in Ti and Zr. Differences between guests in one host were off by 0.26 eV, which is 26% of their mean size, and 6 of the 6 over 0.3 eV had the right sign. That misses our mark for the values. The barrier wasn't checked apart from the other terms. In tests, a final mesh 1.6 times as dense moved 9 barriers by 0.01 eV on average (0.4% of their size, and 0.03 eV at most), and 21 vacancies' formation energies by 0.03 eV on average (1.4% of their size, and 0.13 eV at most). Cells of twice the size moved 14 barriers by 0.09 eV on average (3.0% of their size, and 0.39 eV at most), and 12 vacancies' formation energies by 0.07 eV on average (2.3% of their size, and 0.29 eV at most). VASP in our DFT code's place moved 7 barriers by 0.01 eV on average (0.3% of their size, and 0.02 eV at most), and 4 vacancies' formation energies by 0.01 eV on average (0.3% of their size, and 0.02 eV at most). The search can miss a lower path or form. Of 53 routes that a test searched again, twice as hard and with other potentials, 4 ended with a saddle or a resting form over 0.1 eV lower, and 2 with one that much higher, by up to 23% of the barrier. ", "host": {"name": "β-W", "structure": "A15 (the β phase)", "space_group": "Pm-3n (223)", "r²SCAN lattice constants, Å": [5.054, 5.054, 5.054], "r²SCAN bulk modulus, GPa": 314, "supercell": "128 sites, at least 14.29 Å from their images"}, "values": {"migration barrier, eV": {"r²SCAN": 0.78, "PBEsol": 0.69, "RPBE": 0.71, "optB86b-vdW": 0.69}, "solution energy, eV": {"r²SCAN": 5.31, "PBEsol": 4.6, "RPBE": 4.62, "optB86b-vdW": 4.5}, "highest saddle over the guest's own element, eV": {"r²SCAN": 6.09, "PBEsol": 5.29, "RPBE": 5.33, "optB86b-vdW": 5.19}, "highest saddle over the guest on a host's site, eV": {"r²SCAN": 5.48, "PBEsol": 4.94, "RPBE": 4.91, "optB86b-vdW": 4.81}, "directions": "That barrier is for travel in all three dimensions.", "agreement": "r²SCAN, PBEsol, RPBE and optB86b-vdW put the migration barrier from 0.69 to 0.78 eV, a spread of 12% of r²SCAN's value."}, "rates": {"about": "Each is log₁₀ of a rate in s⁻¹, as ν exp(−E/kT) with that functional's energy. ν is 6.3 THz, the frequency in a sine-shaped well of the limiting hop's r²SCAN height, length and mass. That leaves out the entropy and the number of equivalent hops, which can add two or more decades, and an error of 0.1 eV is 0.75 decades at 400 °C.", "one interstitial's passages over the highest saddle": {"100 °C": {"r²SCAN": 2.2, "PBEsol": 3.5, "RPBE": 3.3, "optB86b-vdW": 3.5}, "400 °C": {"r²SCAN": 6.9, "PBEsol": 7.6, "RPBE": 7.5, "optB86b-vdW": 7.6}, "800 °C": {"r²SCAN": 9.1, "PBEsol": 9.6, "RPBE": 9.5, "optB86b-vdW": 9.6}}}, "the lowest form, in r²SCAN": {"form": "The guest lies off the sites, 1.78 Å from the nearest.", "guest's nearest atoms' distances, Å": {"W": [2.2, 2.2, 2.21, 2.29, 2.29]}, "guest's Bader charge, e": -0.74, "guest's Bader volume, Å³": 11.4, "guest's moment, μB": 0.77, "relaxation volume, Å³": 15.0, "atoms around the guest (x y z from it, Å)": "W -0.01 1.55 -1.56; W 1.55 -0.01 1.56; W -1.56 -1.56 0.00; W 1.32 -1.33 -1.32; W -1.33 1.32 1.32; W 1.26 2.51 1.28; W 2.52 1.26 -1.28; W -2.53 1.28 -1.26; W -1.27 -1.29 -2.52; W 1.28 -2.53 1.26; W -1.29 -1.27 2.52"}, "the highest saddle, in r²SCAN": {"on a hop in which": "the guest moves 1.29 Å", "guest's nearest atoms' distances, Å": {"W": [2.06, 2.2, 2.26, 2.53, 2.53, 2.63]}, "guest's Bader charge, e": -0.65, "guest's Bader volume, Å³": 11.2, "guest's moment, μB": 0.76, "relaxation volume, Å³": 15.1, "atoms around the guest (x y z from it, Å)": "W 1.96 -0.64 -0.07; W -1.56 -0.46 -1.48; W -1.55 0.89 1.38; W -0.09 2.13 -1.37; W -1.41 -1.71 1.23; W 1.19 2.03 1.18; W 1.22 -0.47 2.47; W 1.21 -0.47 -2.57; W -0.05 -2.93 -1.32; W 1.23 -2.99 1.20; W 2.49 2.06 -1.34"}, "path": {"about": "Energies here are r²SCAN's with the quicker settings, over form A, which is the lowest with the final ones. These hops can be repeated without end, and each round advances the guest by 2.53 Å along [1 0 0] on average.", "forms": {"A": {"energy, eV": 0.0, "form": "The guest lies off the sites, 1.78 Å from the nearest."}, "B": {"energy, eV": 0.65, "form": "The guest lies off the sites, 1.23 Å from the nearest. Empty or shared site: W (1.2 Å from the guest). An atom of W lies off the sites, 2.05 Å from the guest."}}, "hops": [{"from": "A", "to": "B", "in which": "the guest moves 1.29 Å", "top, eV": 0.78}, {"from": "B", "to": "A", "in which": "the guest moves 1.29 Å", "top, eV": 0.78}]}, "run_times": ["r²SCAN relaxation of the perfect supercell, in our DFT code (128 atoms): 149 s on 16 vCPUs (AMD EPYC).", "r²SCAN single points at the full cutoff, on the fine mesh with a search for lower electronic states, and on the coarse mesh, in our DFT code (128 atoms): 748 s on 32 vCPUs (Intel Xeon).", "single points in PBEsol, RPBE, optB86b-vdW, in our DFT code (128 atoms): 363 s on 8 vCPUs (AMD EPYC).", "relaxations of a reference crystal or molecule in each functional, in our DFT code, 6 runs (1 to 8 atoms): 8 to 35 s each on 8 vCPUs (AMD EPYC).", "a search for forms and paths with the learned potential PET-OMat-S 1.0, which only proposes structures (129 atoms): 541 s on 8 vCPUs (Intel Xeon).", "a stretch of the search for the lowest path, which is many r²SCAN relaxations and elastic bands, in our DFT code (129 atoms): 220 s on one H100.", "r²SCAN single points at the full cutoff, on the fine mesh with a search for lower electronic states, and on the coarse mesh, in our DFT code, 2 runs (129 atoms): 52 to 55 s each on one H100.", "single points in PBEsol, RPBE, optB86b-vdW, in our DFT code (129 atoms): 72 s on one H100."]}